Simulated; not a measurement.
{"formula": "Ni2PdSi", "space_group": "Cmcm", "property": "orbital make-up of the electronic states", "method": {"name": "r²SCAN, with Löwdin's projections of the states", "program": "our DFT code", "known_error": "In our tests on 61 crystals, our DFT code and VASP agreed within 0.05 eV on a centre and 1 point on a share nine times in ten, but another choice of orbitals often changes a share by 10 to 60% of itself, and typically moves a centre by 0.1 eV, or by 0.3 for an early metal's d and 0.7 for a metal's p."}, "notes": ["Our DFT code projects the states on free atoms' orbitals, made orthogonal by Löwdin's method, and our own script averages over energy, so counts and shares are approximate.", "A shell's centre is the mean energy of the middle 80% of its filled states, over all its element's atoms, and its marks are the means around their 10% and 90% points. Its count includes its share of the bonds, so a formally empty shell has one too.", "Energies are from the Fermi level, and states are counted down to −12 eV, or −17 for Si 3p. A shell may have gaps between its marks, so its centre is a mean and needn't be a level. Weight in a distant band can pull a mark far out, and the centre too.", "Densities of states are of both spins, and are converged to about 5%, except beside narrow peaks and in dips. Those at the Fermi level are averaged over about 0.1 eV, so beside a steep edge they take in its tail.", "The rest of the states lies in shells that aren't named, such as most elements' outer s, or in no orbital, as between the atoms. Most metals' empty p shells aren't projected on, so their neighbours' counts and shares take in part of that weight."], "values": {"filled_shells": {"Ni 3d": {"electrons_per_atom": 8.9, "centre_eV": -1.89, "lower_mark_eV": -3.9, "upper_mark_eV": -0.6}, "Pd 4d": {"electrons_per_atom": 9.3, "centre_eV": -3.45, "lower_mark_eV": -5.6, "upper_mark_eV": -1.3}, "Si 3p": {"electrons_per_atom": 3.0, "centre_eV": -4.7, "lower_mark_eV": -6.7, "upper_mark_eV": -1.7}}, "states_at_the_fermi_level_per_eV_per_atom": 0.51, "mean_states_per_eV_per_atom_in_ranges_from_the_fermi_level": {"−1.5 to 0 eV": 1.53, "−0.3 to 0 eV": 0.63, "0 to 0.3 eV": 0.45, "0 to 1.5 eV": 0.32}, "shares_at_the_fermi_level_percent": {"Ni 3d": 59, "Si 3p": 14, "Pd 4d": 12, "the rest": 15}, "states_at_the_fermi_level_per_eV_per_atom_of_its_element": {"Ni 3d": 0.61, "Pd 4d": 0.24, "Si 3p": 0.29}}, "structure": {"cell": {"a": 3.496, "b": 8.314, "c": 6.639}, "sites": [["Ni", "8f", 0, 0.1421, 0.0565], ["Pd", "4c", 0, 0.4399, 0.25], ["Si", "4c", 0, 0.7311, 0.25]], "relaxed_in": "r²SCAN", "starting_structure": "a calculated one from the Alexandria database"}, "ground_state": {"method": "r²SCAN", "program": "our DFT code", "energy_above_hull_meV_per_atom": 44, "magnetic_order": "none"}, "notes_on_the_results": {"notes": ["Within 1.5 eV of the Fermi level the density of states, per eV and atom and averaged over about 0.1 eV, is highest (2.57) at −1.40 eV. Within 1.5 eV of the Fermi level it is lowest (0.25) at +1.20 eV."]}, "run_times": {"this_property": ["Our DFT code, r²SCAN single point with density of states (8 atoms, 726 k-points, 4,000-point k-mesh for the density of states): 24 s on 16 vCPUs (AMD EPYC)."]}}